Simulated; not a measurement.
{"formula": "YSc5Ni6", "space_group": "Cmmm", "property": "plasma frequency and Fermi velocity", "method": {"name": "r²SCAN", "program": "The DFT code and BoltzTraP2 26.3.1", "known_error": "In our tests on 28 metals, its plasma frequencies missed the measured ones by 13% in the median and were mostly too high, most of all in the magnets Fe and FeSn, at 1.7 and 2.6 times the measured."}, "notes": ["BoltzTraP2 interpolated the bands from 3381 irreducible k-points. The sums over the Fermi surface are at 300 K, without spin–orbit coupling. The plasma frequency is Drude's, unscreened. All electrons are taken to have one mean free path λ, which isn't calculated. Correlations that make electrons heavier are left out."], "structure": {"cell": {"a": 4.49, "b": 13.52, "c": 6.391}, "sites": [["Y", "2a", 0, 0, 0], ["Sc", "2d", 0, 0, 0.5], ["Sc", "4i", 0, 0.3304, 0], ["Sc", "4j", 0, 0.3336, 0.5], ["Ni", "4l", 0, 0.5, 0.2679], ["Ni", "8n", 0, 0.1724, 0.2563]], "relaxed_in": "r²SCAN", "starting_structure": "a calculated one from the Alexandria database"}, "values": {"plasma_frequency_eV": 5.63, "rms_fermi_velocity_1e5_m_per_s": 5.51, "resistivity_times_mean_free_path_1e-16_ohm_m2": 8.74, "lowest_plasma_frequency_eV": 5.5, "highest_plasma_frequency_eV": 5.73, "resistivity_times_mean_free_path_along_best_axis_1e-16_ohm_m2": 8.52, "resistivity_times_mean_free_path_along_worst_axis_1e-16_ohm_m2": 9.17}, "ground_state": {"method": "r²SCAN", "program": "dft", "energy_above_hull_meV_per_atom": 25, "magnetic_order": "none"}, "notes_on_the_results": {"notes": ["The plasma frequency is 5.73 eV along a, 5.67 along c and 5.50 along b, with a root mean square of 5.63. On their own k-mesh, these sums have 0.65 states per eV and atom at the Fermi level.", "The resistivity times λ is 8.52 × 10⁻¹⁶ Ω m² along a, 8.57 along c and 9.17 along b, with a harmonic mean of 8.74."]}, "run_times": {"this_property": ["r²SCAN single point with band energies, 13 runs (12 atoms, 216 k-points): from 11 s (bands at 83 k-points) to 34 s (bands at 611 k-points) on 16 vCPUs (AMD EPYC), summing to 4.5 min.", "BoltzTraP2, band interpolation and Boltzmann transport, 4 runs (12 atoms, 7 bands): from 6 s (478 irreducible k-points) to 12 s (1,222 irreducible k-points) on 4 vCPUs (AMD EPYC), summing to 32 s.", "BoltzTraP2, band interpolation and Boltzmann transport (12 atoms, 7 bands, 3,381 irreducible k-points): 33 s on 32 vCPUs (AMD EPYC).", "Together these used 92 vCPU-minutes."]}}